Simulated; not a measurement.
{"material": "amorphous SiO₂/largely crystalline HfO₂ with an oxide layer of 50% Na and 50% Nb", "family": "dipole layers between amorphous silica and largely crystalline hafnia", "design": {"dopant": "Na", "codopant": "Nb", "share": 50}, "added_cations_1e14_per_cm2": {"Na": 3.63, "Nb": 3.63}, "method": "Learned potentials made this structure. NEP89 quenched the two films, and PET-MAD relaxed them, and then, with every mass set to 25 u, melted the middle of the stack at 5000 K, held it at 3200 K for 4.5 ps, cooled it to 1400 K in 9 ps and then to 100 K, and relaxed it. r²SCAN at 500 eV (PAW, Γ point, dipole correction) then relaxed it for up to 12 steps, towards 0.12 eV/Å. Atoms tagged 0 stayed where the potentials put them, and those tagged 2 moved as one body. The undoped stacks' and crystalline oxides' values were calculated beforehand in the DFT code, with the same PAW files. A threshold shift is the vacuum step of a blank, which is the same stack with a layer of HfO₂, less this stack's.", "check_against_measurements": "This method missed its check: for six elements, differences between mean shifts were 0.32 V off, where 0.25 was allowed and predicting no change gives 0.44. That supports a large change's direction, and not its size. The other quantities are unchecked. No measured shift was compared for Na. No measured shift was compared for Nb.", "limits": "There is no silicon channel, gate metal or fixed charge, and the layer was put at the interface by hand. The potentials have no explicit long-range electrostatics. PET-MAD's energies favour large dipoles more than r²SCAN's do, so it probably exaggerates differences between layers. The slab's free faces can set its gap. The melt's height is fixed by an assumed volume for each oxide, which the added thickness mostly repeats.", "note": "This is one small glass. Its step scatters from glass to glass by 0.6 to 1.2 V, depending on the layer, so only the mean of many is a prediction. A state's shares are as the DFT code divides it among the atoms, and another division would give other shares.", "zero_of_the_shifts": "The blank only adds HfO₂ to HfO₂, which should shift nothing, yet its vacuum step lies 0.26 ± 0.05 V from that of the stack with no layer, for an unknown cause. So the zero of these shifts is unsure by about that much, and those from the blank were mostly more negative than the measured ones.", "threshold_shift_of_all_cells_V": {"mean": -1.181, "standard_error": 0.086, "cells": 126, "mean_from_the_stack_with_no_layer": -0.92}, "r2SCAN": {"vacuum_step_hafnia_less_silica_eV": -1.316, "slab_gap_eV": 2.153, "highest_filled_state_shares": {"O": 0.94, "Si": 0.04, "Hf": 0.0, "Nb": 0.0, "Na": 0.02}, "lowest_empty_state_shares": {"O": 0.32, "Si": 0.0, "Hf": 0.06, "Nb": 0.62, "Na": 0.0}, "threshold_shift_V": 0.34, "largest_force_left_eV_per_angstrom": 0.094, "dopants": {"Na": {"effective_coordination_number": 3.78, "oxygen_bond_angstrom": 2.384, "share_of_its_oxygens_on_Si": 0.56, "share_of_its_oxygens_on_Hf": 0.25}, "Nb": {"effective_coordination_number": 4.78, "oxygen_bond_angstrom": 1.913, "share_of_its_oxygens_on_Si": 0.12, "share_of_its_oxygens_on_Hf": 0.65}}, "Si_O_Si_bridges": 45, "oxygens_on_one_Si": 6, "O_O_bonds": 0}, "structure_from_the_learned_potentials": {"cell_angstrom": [10.5, 10.5, 29.0], "elements": "O O O O O O Si O Si Si Si O O O O O Si Si Si O O O O O O Si Si Si O O O Si O O O O Si O O O O Si O O O O Si Si O O Si Si O O Si O O O O O Si Si Si Si O O O Si O O O Si O O Hf O O Hf O Hf O O O Hf O Hf O O O O Hf O Hf Hf Hf Hf O O O O O O Hf O O O Hf O Hf O O O O Hf O O Hf Hf O O O Hf O O Hf O Hf O O O Hf Hf O O O Hf Hf O O O O Hf O O O Nb Nb O Na O O Nb Na O O O O Na O Na O O O Nb", "tags": "10111001101101000101001001100010000101111001000010001111001111100101010121112212222122111221211121121122211112112222121221122112211122122111222111111111111111111111", "positions_angstrom": [[7.994, 2.228, 10.224], [5.072, 6.774, 6.467], [5.393, 8.717, 10.324], [9.486, 3.473, 12.06], [1.162, 8.093, 11.904], [7.881, 7.636, 6.13], [1.552, 8.604, 6.472], [8.007, 8.278, 10.82], [4.916, 7.54, 11.327], [4.148, 9.952, 6.305], [6.509, 0.653, 13.212], [3.395, 6.876, 11.235], [2.979, 3.093, 6.374], [3.087, 2.353, 12.581], [3.766, 5.393, 8.197], [9.77, 1.144, 8.562], [4.413, 2.364, 6.606], [8.37, 9.111, 12.244], [8.202, 1.289, 8.965], [6.012, 6.336, 11.051], [1.189, 4.68, 7.956], [5.832, 3.13, 6.298], [2.117, 10.457, 12.174], [2.469, 7.542, 7.337], [9.342, 5.638, 5.409], [1.757, 6.802, 11.16], [3.408, 0.949, 11.916], [9.357, 4.074, 5.855], [6.7, 7.83, 8.321], [0.802, 9.751, 7.336], [1.208, 6.692, 9.674], [0.252, 5.694, 8.817], [4.373, 0.968, 5.757], [9.897, 6.681, 7.817], [2.63, 5.498, 5.874], [0.97, 5.5, 11.95], [3.447, 0.871, 8.759], [7.274, 2.07, 12.868], [0.768, 9.894, 9.946], [7.007, 4.167, 11.459], [1.016, 3.558, 17.935], [7.42, 2.819, 6.578], [1.883, 1.278, 8.576], [6.616, 5.87, 13.56], [0.444, 3.66, 5.768], [4.423, 2.023, 8.194], [1.805, 4.212, 6.499], [0.62, 0.262, 8.575], [8.293, 8.44, 13.693], [3.784, 10.035, 7.897], [9.432, 7.019, 6.276], [6.34, 7.835, 6.744], [7.146, 10.192, 12.113], [9.851, 4.904, 9.907], [6.931, 8.814, 9.658], [5.185, 8.011, 12.854], [8.34, 2.939, 5.169], [7.462, 1.465, 7.511], [2.257, 2.908, 15.001], [3.81, 0.78, 10.363], [7.133, 5.667, 12.048], [9.945, 4.959, 11.519], [5.526, 6.994, 14.095], [3.541, 6.37, 6.922], [8.438, 3.956, 7.254], [7.496, 10.306, 9.308], [2.795, 9.296, 5.6], [7.98, 2.896, 11.69], [5.598, 9.187, 6.18], [9.83, 9.904, 12.089], [0.24, 7.899, 5.733], [0.835, 9.644, 11.537], [7.712, 3.094, 21.812], [4.113, 6.265, 14.373], [7.28, 6.646, 19.756], [6.255, 8.47, 19.899], [7.712, 10.095, 21.813], [3.873, 1.34, 22.31], [5.097, 3.376, 14.364], [1.208, 6.589, 23.405], [7.756, 1.342, 23.77], [10.24, 6.591, 22.011], [10.239, 3.091, 22.013], [7.478, 3.033, 19.69], [2.503, 4.84, 23.781], [1.208, 3.089, 23.405], [3.68, 10.2, 18.313], [0.96, 4.871, 20.007], [6.33, 9.547, 17.509], [7.755, 4.842, 23.768], [6.463, 3.089, 23.399], [4.767, 4.935, 16.602], [9.126, 4.84, 22.297], [2.18, 3.176, 19.765], [9.984, 8.385, 18.305], [7.468, 10.079, 19.667], [0.062, 1.34, 23.825], [3.648, 4.768, 20.231], [8.815, 8.383, 20.059], [5.316, 1.339, 23.831], [8.545, 6.511, 18.244], [6.846, 0.258, 14.719], [1.209, 10.089, 23.405], [0.061, 4.841, 23.827], [2.462, 6.593, 21.824], [8.774, 4.833, 20.193], [9.916, 4.998, 18.506], [6.284, 4.783, 19.978], [4.682, 1.485, 18.298], [10.238, 10.089, 22.014], [0.75, 10.039, 18.104], [1.046, 1.469, 19.684], [4.986, 10.09, 22.018], [6.462, 6.588, 23.399], [2.503, 1.343, 23.782], [5.315, 8.338, 23.83], [7.461, 9.133, 15.782], [9.126, 1.34, 22.298], [8.722, 10.29, 18.11], [2.461, 3.094, 21.822], [7.713, 6.594, 21.812], [2.018, 6.639, 19.738], [6.276, 1.216, 19.571], [2.503, 8.342, 23.779], [3.875, 8.339, 22.308], [1.015, 8.39, 19.948], [4.802, 8.453, 18.296], [5.315, 4.839, 23.83], [7.755, 8.341, 23.767], [10.404, 1.83, 16.303], [2.147, 10.096, 19.658], [10.046, 1.28, 18.292], [0.061, 8.338, 23.827], [4.986, 3.09, 22.018], [5.658, 6.556, 18.41], [6.463, 10.088, 23.4], [9.126, 8.34, 22.297], [9.789, 4.651, 16.182], [8.811, 1.328, 20.162], [3.54, 8.233, 20.0], [4.987, 6.589, 22.016], [3.873, 4.839, 22.309], [2.461, 10.096, 21.823], [3.563, 1.43, 20.157], [4.424, 1.366, 16.212], [4.846, 4.762, 18.603], [3.352, 6.14, 16.209], [8.894, 3.1, 18.279], [2.753, 4.608, 13.343], [3.621, 7.924, 16.69], [0.602, 6.671, 18.151], [0.725, 3.487, 16.112], [5.466, 4.746, 9.254], [4.801, 0.683, 13.002], [9.179, 8.401, 16.406], [6.175, 7.691, 15.374], [6.048, 3.208, 18.102], [6.745, 3.88, 15.903], [3.546, 3.147, 18.267], [9.652, 6.742, 14.939], [1.765, 5.405, 15.602], [3.13, 5.895, 18.188], [8.764, 5.95, 12.085], [3.933, 2.113, 14.587]]}, "structure_after_r2SCAN": {"cell_angstrom": [10.5, 10.5, 29.0], "elements": "O O O O O O Si O Si Si Si O O O O O Si Si Si O O O O O O Si Si Si O O O Si O O O O Si O O O O Si O O O O Si Si O O Si Si O O Si O O O O O Si Si Si Si O O O Si O O O Si O O Hf O O Hf O Hf O O O Hf O Hf O O O O Hf O Hf Hf Hf Hf O O O O O O Hf O O O Hf O Hf O O O O Hf O O Hf Hf O O O Hf O O Hf O Hf O O O Hf Hf O O O Hf Hf O O O O Hf O O O Nb Nb O Na O O Nb Na O O O O Na O Na O O O Nb", "tags": "10111001101101000101001001100010000101111001000010001111001111100101010121112212222122111221211121121122211112112222121221122112211122122111222111111111111111111111", "positions_angstrom": [[7.961, 2.252, 10.206], [5.072, 6.774, 6.467], [5.294, 8.778, 10.218], [9.358, 3.548, 12.076], [0.989, 8.109, 11.906], [7.881, 7.636, 6.13], [1.552, 8.604, 6.472], [7.878, 8.334, 10.822], [4.799, 7.614, 11.229], [4.148, 9.952, 6.305], [6.321, 0.774, 13.124], [3.276, 6.961, 11.188], [2.979, 3.093, 6.374], [2.848, 2.36, 12.377], [3.766, 5.393, 8.197], [9.77, 1.144, 8.562], [4.413, 2.364, 6.606], [8.192, 9.232, 12.201], [8.202, 1.289, 8.965], [5.887, 6.401, 10.979], [1.189, 4.68, 7.956], [5.832, 3.13, 6.298], [2.006, 10.437, 12.154], [2.469, 7.542, 7.337], [9.342, 5.638, 5.409], [1.643, 6.855, 11.157], [3.279, 0.927, 11.846], [9.357, 4.074, 5.855], [6.7, 7.83, 8.321], [0.802, 9.751, 7.336], [1.16, 6.731, 9.655], [0.252, 5.694, 8.817], [4.373, 0.968, 5.757], [9.897, 6.681, 7.817], [2.63, 5.498, 5.874], [0.859, 5.543, 11.919], [3.447, 0.871, 8.759], [7.08, 2.204, 12.814], [0.7, 9.888, 9.939], [6.918, 4.257, 11.352], [0.505, 3.66, 17.507], [7.42, 2.819, 6.578], [1.883, 1.278, 8.576], [6.433, 5.961, 13.483], [0.444, 3.66, 5.768], [4.423, 2.023, 8.194], [1.805, 4.212, 6.499], [0.62, 0.262, 8.575], [8.0, 8.563, 13.625], [3.784, 10.035, 7.897], [9.432, 7.019, 6.276], [6.34, 7.835, 6.744], [7.014, 10.356, 12.011], [9.808, 4.918, 9.885], [6.856, 8.852, 9.622], [5.064, 8.126, 12.74], [8.34, 2.939, 5.169], [7.462, 1.465, 7.511], [1.879, 3.049, 14.748], [3.777, 0.722, 10.338], [7.005, 5.752, 11.986], [9.834, 5.017, 11.497], [5.292, 7.078, 13.982], [3.541, 6.37, 6.922], [8.438, 3.956, 7.254], [7.473, 10.321, 9.281], [2.795, 9.296, 5.6], [7.864, 2.974, 11.648], [5.598, 9.187, 6.18], [9.692, 9.961, 12.063], [0.24, 7.899, 5.733], [0.698, 9.662, 11.535], [7.03, 3.069, 21.422], [3.858, 6.333, 14.112], [6.639, 6.605, 19.367], [5.619, 8.42, 19.572], [7.029, 10.07, 21.423], [3.191, 1.315, 21.919], [4.761, 3.441, 14.135], [0.526, 6.564, 23.014], [7.073, 1.317, 23.379], [9.558, 6.566, 21.62], [9.557, 3.066, 21.622], [6.868, 3.011, 19.298], [1.82, 4.815, 23.39], [0.526, 3.064, 23.015], [3.031, 10.175, 17.943], [0.313, 4.832, 19.636], [5.691, 9.664, 17.34], [7.073, 4.817, 23.378], [5.78, 3.064, 23.009], [4.176, 4.877, 16.256], [8.443, 4.815, 21.907], [1.553, 3.161, 19.371], [9.442, 8.324, 18.017], [6.805, 10.044, 19.237], [-0.62, 1.315, 23.435], [2.977, 4.789, 19.831], [8.171, 8.4, 19.669], [4.634, 1.314, 23.44], [7.936, 6.481, 17.871], [6.626, 0.386, 14.633], [0.526, 10.064, 23.015], [-0.621, 4.816, 23.436], [1.78, 6.568, 21.433], [8.127, 4.795, 19.79], [9.311, 4.966, 18.112], [5.638, 4.751, 19.603], [4.115, 1.424, 17.981], [9.556, 10.064, 21.624], [0.107, 10.026, 17.769], [0.398, 1.496, 19.239], [4.304, 10.065, 21.627], [5.78, 6.564, 23.008], [1.821, 1.318, 23.392], [4.633, 8.314, 23.44], [7.142, 9.248, 15.692], [8.443, 1.315, 21.907], [8.045, 10.275, 17.564], [1.778, 3.069, 21.432], [7.031, 6.569, 21.422], [1.423, 6.581, 19.354], [5.644, 1.217, 19.309], [1.821, 8.317, 23.389], [3.192, 8.314, 21.918], [0.42, 8.354, 19.592], [4.184, 8.442, 17.958], [4.633, 4.814, 23.44], [7.072, 8.316, 23.377], [9.921, 1.86, 15.923], [1.519, 10.101, 19.285], [9.412, 1.25, 17.861], [-0.621, 8.314, 23.437], [4.304, 3.065, 21.627], [5.051, 6.535, 18.027], [5.78, 10.064, 23.009], [8.444, 8.315, 21.907], [9.241, 4.665, 15.774], [8.185, 1.262, 19.713], [2.916, 8.206, 19.62], [4.305, 6.564, 21.626], [3.191, 4.814, 21.919], [1.778, 10.071, 21.433], [2.889, 1.38, 19.788], [4.006, 1.315, 15.917], [4.229, 4.722, 18.212], [2.826, 6.18, 15.813], [8.304, 3.084, 17.866], [2.743, 4.621, 12.968], [3.08, 7.956, 16.281], [0.015, 6.624, 17.798], [0.205, 3.531, 15.702], [5.414, 4.701, 9.289], [4.63, 0.754, 12.902], [8.823, 8.352, 16.116], [5.827, 7.787, 15.3], [5.472, 3.167, 17.736], [6.414, 4.051, 15.631], [2.975, 3.089, 17.923], [9.451, 6.822, 14.65], [1.224, 5.558, 15.146], [2.54, 5.906, 17.769], [8.644, 6.02, 12.039], [3.551, 2.218, 14.384]]}, "run_times": ["melt and quench of 2 cells with the learned potential PET-MAD, 64 runs (164 atoms): 2,143 to 8,063 s each on 4 vCPUs (AMD EPYC, Intel Xeon).", "r²SCAN relaxation, 127 runs (164 atoms): 98 to 1,112 s each on 16 vCPUs (AMD EPYC, Intel Xeon).", "HSE06 single point, 3 runs (164 atoms): 463 to 929 s each on 16 vCPUs (AMD EPYC, Intel Xeon)."]}